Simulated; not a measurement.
{"fragment": "SiHBr", "formula": "SiHBr", "face": "hexagonal MoSi₂(10-11)", "about": "Part of a network of reactions for the thermal atomic layer deposition of MoSi2 on itself. The slab was cut from the crystal at rev-vdW-DF2's lattice (a = 4.612, c = 6.600 Å), and is 6.8 Å thick, with its lowest 45% of atoms held and Si outermost. In rev-vdW-DF2 it had the lowest surface energy, by only 0.7%, of 24 endings of 6 low-index faces that aren't polar, each in its smallest cell, at chemical potentials midway between those of the film's equilibria with its two neighbouring solids. In rev-vdW-DF2's tests of this slab with Cl, CO and an adatom, a finer k-mesh than the energies' moved an energy of adsorption by up to 0.02 eV (1.5%), a wider cell (where the site was the same) by 0.02 eV (1.3%), and more held layers by 0.03 eV (2.0%), where the percentages are of those energies' mean size. The solid MoSi2 of a cycle's reactions is the usual form, against which this one's static energy is +0.028 eV an atom in rev-vdW-DF2. The film is taken to be this form of the crystal, though it may grow in another, or be amorphous.", "method": "Plane-wave PAW DFT. rev-vdW-DF2 made the structures and vibrations, from starts that learned potentials proposed, and r²SCAN+rVV10, optB88-vdW and RPBE are single points on those structures. optB88-vdW is close kin to rev-vdW-DF2, so their agreement shows little, and RPBE has no dispersion, so it binds large fragments too weakly. A star marks what is adsorbed. Each fragment is alone in its cell on a clean face, where a film that grows is crowded and rough. Energies are electronic, with no zero-point energy unless they say so. The slab is Mo18Si42, with its lowest 27 atoms held, in a cell of 1.07 nm² by 22.5 Å, with a dipole correction. Its k-mesh is 2×2 shifted for structures and 3×3 for energies, which are extrapolated from a Gaussian smearing of 0.2 eV. Each energy had a search for lower electronic states. rev-vdW-DF2's also tested for a magnet, and the other methods have spin only where it found one. Free molecules and solids were relaxed in rev-vdW-DF2 too, in cells and meshes of their own, and each method has one cutoff for them and the slab. Atoms count as bonded within 1.22 times the sum of their covalent radii plus 0.1 Å, and hollows of different stacking aren't told apart. Wavenumbers are with the slab held still, so by the reduced mass the stretch of a bond to one of its atoms is too low, by up to about half where that atom is much the lighter.", "search": "The learned potential PET-MAD relaxed 40 starts, which were made by docking it at random sites. It then tried 16 changes to the lowest. Another learned potential relaxed 96 more starts. DFT relaxed 5 of the proposed structures.", "known_errors": ["Against 9 binding energies of H, O and small molecules on Ru, Rh and Ir, derived from measurements, the mean absolute error was 0.33 eV (29% of the mean size) in rev-vdW-DF2, 0.49 (43%) in r²SCAN+rVV10, 0.33 (29%) in optB88-vdW and 0.29 (25%) in RPBE. In rev-vdW-DF2, all of them were too strong. RPBE's error is mostly that of NH₃ and two alkanes, which it binds too weakly or not at all. In rev-vdW-DF2, 7 differences between them of over 0.2 eV (0.61 on average) were 25% off, and 100% had the right sign. So rev-vdW-DF2 missed our pass mark (0.2 eV and 25%, with differences under 50% off and 85% right in sign). Trends between faces are barely tested. No measured case had a halogen, a precursor or a large ligand, or was on Mo or a compound.", "A random 75 early fragments were searched again, about three times as hard and from another seed. In rev-vdW-DF2 that found a state over 0.1 eV lower (3% of a mean formation energy) in 6 of them, by at most 0.8 eV. The larger ones among them had had about 50 to 65 starts on PET-MAD, where later ones have 112."], "first_starts_that_became_something_else_on_PET-MAD": {"SiH* + Br*": 3, "Br* + H* + Si*": 1, "SiBr* + H*": 1}, "formation_energy_eV": {"reaction": "SiH4(g) + HBr(g) → SiHBr* + 2 H2(g)", "rev-vdW-DF2": -1.75, "r²SCAN+rVV10": -1.81, "optB88-vdW": -1.73, "RPBE": -1.07, "range": "0.74 eV, 47% of their mean size (0.08 eV without RPBE)", "signs": "agree"}, "in_rev-vdW-DF2": {"bonded": "Si to 1 Mo and 1 Si", "bonds_to_the_slab_Å": {"Si1–Si(s)": [2.41], "Si1–Mo(s)": [2.5]}, "own_bonds_Å": {"Si1–H2": 1.5, "Si1–Br3": 2.28}, "bader_charge_e": -0.08, "bader_charges_e": {"Si1": 1.2, "H2": -0.63, "Br3": -0.65}, "work_function_eV": {"clean": 5.07, "with_it": 5.15}, "d_band_centre_of_the_bonded_atoms_when_clean_eV": -0.1, "largest_move_of_a_slab_atom_Å": 0.51, "wavenumbers_cm-1": "26 48 92 218 265 385 537 734 2117", "poses_and_their_eV_above_it_on_the_structures_mesh": [["Si to 1 Mo and 1 Si", 0.0], ["Si to 1 Mo and 1 Si", 0.04], ["Si to 2 Mo and 2 Si; H to 1 Mo", 0.07], ["Si to 1 Mo and 2 Si", 0.17], ["Si to 1 Mo and 2 Si", 0.34]], "structure_Å": "Si1 0.00 0.00 1.19; H2 -0.39 0.92 2.30; Br3 0.95 -1.71 2.37; Mo(s) 0.56 0.58 -1.18; Si(s) -1.96 -0.93 0.14"}, "run_times": ["a search for a fragment's poses with the learned potential PET-MAD (63 atoms): 103 s on 16 vCPUs (Intel Xeon).", "relaxations with a learned potential, and not DFT (63 atoms): 13 s on one shared H100.", "rev-vdW-DF2 relaxation of a slab, 6 runs (60 to 63 atoms): 33 to 78 s each on 16 vCPUs (AMD EPYC, Intel Xeon).", "rev-vdW-DF2 single point on a slab, with a search for lower electronic states, 3 runs (60 to 63 atoms): 17 to 243 s each on 16 vCPUs (AMD EPYC).", "r²SCAN+rVV10 single point on a slab, with a search for lower electronic states, 2 runs (60 to 63 atoms): 61 to 178 s each on 16 vCPUs (AMD EPYC, Intel Xeon).", "optB88-vdW single point on a slab, with a search for lower electronic states, 2 runs (60 to 63 atoms): 33 to 101 s each on 16 vCPUs (Intel Xeon).", "RPBE single point on a slab, with a search for lower electronic states, 2 runs (60 to 63 atoms): 25 to 34 s each on 16 vCPUs (Intel Xeon).", "rev-vdW-DF2 force constants of an adsorbate by finite differences in the DFT code (63 atoms): 275 s on 16 vCPUs (Intel Xeon)."]}